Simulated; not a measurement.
{"step": "SiHCl2* → SiCl2* + H*", "face": "Mo(321)", "about": "Part of a network of reactions for the thermal atomic layer deposition of Mo on itself. The slab was cut from the crystal at rev-vdW-DF2's lattice (a = 3.149 Å), and is 8.2 Å thick, with its lowest 45% of atoms held. It has narrow (110) terraces, between close-packed steps. In rev-vdW-DF2's tests of this slab with Cl, CO and an adatom, a finer k-mesh than the energies' moved an energy of adsorption by up to 0.02 eV (0.9%), a wider cell (where the site was the same) by 0.010 eV (0.5%), and more held layers by 0.007 eV (0.4%), where the percentages are of those energies' mean size.", "method": "Plane-wave PAW DFT in our DFT code. rev-vdW-DF2 made the structures and vibrations, from starts that learned potentials proposed, and r²SCAN+rVV10, optB88-vdW and RPBE are single points on those structures. optB88-vdW is close kin to rev-vdW-DF2, so their agreement shows little, and RPBE has no dispersion, so it binds large fragments too weakly. A star marks what is adsorbed. Each fragment is alone in its cell on a clean face, where a film that grows is crowded and rough. Energies are electronic, with no zero-point energy unless they say so. The slab is Mo66, with its lowest 30 atoms held, in a cell of 1.11 nm² by 25 Å, with a dipole correction. Its k-mesh is 2×2 shifted for structures and 3×3 for energies, which are extrapolated from a Gaussian smearing of 0.2 eV. Each energy had a search for lower electronic states. rev-vdW-DF2's also tested for a magnet, and the other methods have spin only where it found one. Wavenumbers are with the slab held still, so by the reduced mass the stretch of a bond to one of its atoms is too low, by up to about half where that atom is much the lighter. Reactants and products are each at their lowest found, and apart, from runs that aren't among those timed here. Atoms count as bonded within 1.22 times the sum of their covalent radii plus 0.1 Å, and hollows of different stacking aren't told apart.", "search": "The learned potential PET-MAD began 18 scans and 40 guesses with the bonds half made, and refined the lowest, which it also tried at 24 other places. Another learned potential climbed from 32 copies of the lowest tops. DFT tried 1 of the lowest paths, and a lower one may exist. Moves between sites and conformers are taken to be faster than the step. One calculator jumped between all these structures, which is the likely cause of any warning on its trajectory's energy.", "known_errors": ["Against 15 barriers of small molecules on Ru, Rh, Ir and NiAl, derived from measurements (three are those of functionals that match molecular beams, one of them RPBE), the mean absolute error was 0.41 eV (46% of the mean size) in rev-vdW-DF2, 0.50 (55%) in r²SCAN+rVV10, 0.35 (39%) in optB88-vdW and 0.16 (18%) in RPBE. On average rev-vdW-DF2 put the 7 from the gas 0.56 eV (77%) too low, the 5 splittings on the surface 0.29 eV (31%) too low and the 3 recombinations 0.28 eV (22%) too high. In rev-vdW-DF2, 29 differences between them of over 0.2 eV (0.87 on average) were 58% off, and 86% had the right sign. So rev-vdW-DF2 missed our pass mark (0.2 eV and 25%, with differences under 50% off and 85% right in sign). RPBE met it. Trends between faces are barely tested. No measured case had a halogen, a precursor or a large ligand, or was on Mo or a silicide.", "A random 162 steps were searched again on PET-MAD alone, about three times as hard and from another seed. In rev-vdW-DF2 its top was over 0.1 eV lower (about 14% of a typical barrier) in 24, and that much higher in 11. Only 10 of the lower ones were converged saddles that lead to the products, and those were at most 0.5 eV lower.", "As a test of the program alone, VASP made r²SCAN+rVV10 single points on the same structures for 1099 steps of smaller fragments without spin. Its barriers differed from our DFT code's by a mean 0.004 eV (0.6% of their mean size), and by at most 0.03."], "outcome": "The top is a saddle that was converged on DFT's forces, with a negative curvature along its mode. DFT relaxations from its two sides gave the structures before and after it. Those could stop at 0.05 eV/Å, so either may be a shelf and no true minimum.", "top_above_the_reactants_eV": {"rev-vdW-DF2": 0.11, "r²SCAN+rVV10": 0.11, "optB88-vdW": 0.12, "RPBE": 0.1, "range": "0.02 eV, 18% of their mean size (0.01 eV without RPBE)"}, "rates": {"about": "By transition-state theory, at kT/h over the highest in free energy of the top and the two sides, with no tunnelling, diffusion or count of equivalent paths. Where two fragments meet, a constant is per site, and is to be multiplied by both coverages. The adsorbate's atoms vibrate harmonically on a rigid slab, with imaginary modes and those under 50 cm⁻¹ raised to that, which understates the entropy of what is loosely bound.", "°C": [200, 300, 400], "forward": {"rev-vdW-DF2_zero_point_change_to_the_top_eV": -0.06, "rev-vdW-DF2_prefactor_over_the_top_at_300_°C_per_s": "1.1e+13", "log10_rate_constant_per_s": {"rev-vdW-DF2": [12.5, 12.6, 12.7], "r²SCAN+rVV10": [12.4, 12.6, 12.7], "optB88-vdW": [12.3, 12.5, 12.6], "RPBE": [12.5, 12.6, 12.7], "range": [0.2, 0.1, 0.1], "range_without_RPBE": [0.2, 0.1, 0.1]}}}, "in_rev-vdW-DF2": {"apart": {"SiHCl2*": "Cl to 1 Mo (×2); Si to 6 Mo; H to 1 Mo", "H*": "H to 2 Mo"}, "along_the_path": {"before": {"eV_against_the_top_on_the_structures_mesh": -0.1, "parting_Si2–H3_Å": 1.67, "bonded": "Cl to 1 Mo (×2); Si to 6 Mo; H to 1 Mo"}, "top": {"eV_against_the_top_on_the_structures_mesh": 0.0, "parting_Si2–H3_Å": 2.04, "bonded": "Cl to 1 Mo (×2); Si to 6 Mo; H to 1 Mo"}, "after": {"eV_against_the_top_on_the_structures_mesh": -2.33, "parting_Si2–H3_Å": 3.56, "bonded": "Cl to 3 Mo (×2); Si to 6 Mo; H to 3 Mo"}}, "at_the_top": {"bonds_to_the_slab_Å": {"Cl1–Mo(s)": [2.71], "Si2–Mo(s)": [2.47, 2.47, 2.85, 2.87, 2.96, 3.19], "H3–Mo(s)": [1.8], "Cl4–Mo(s)": [2.6]}, "own_bonds_Å": {"Cl1–Si2": 2.26, "Si2–Cl4": 2.26}, "bader_charge_e": -0.97, "bader_charges_e": {"Cl1": -0.69, "Si2": 0.74, "H3": -0.34, "Cl4": -0.68}, "work_function_eV": {"clean": 4.45, "with_it": 4.6}, "d_band_centre_of_the_bonded_atoms_when_clean_eV": -0.2, "largest_move_of_a_slab_atom_Å": 0.14, "wavenumbers_cm-1": "584i 55 80 95 134 159 197 257 296 389 498 1600", "structure_Å": "Cl1 0.00 0.00 1.88; Si2 0.67 -1.81 0.70; H3 2.47 -0.95 1.10; Cl4 0.34 -3.32 2.36; Mo(s) 0.56 0.71 -0.67; Mo(s) -0.37 -1.74 -1.54; Mo(s) 1.66 -3.63 -1.41; Mo(s) 2.64 -1.23 -0.67; Mo(s) -2.37 -2.51 -0.01; Mo(s) -0.28 -4.43 0.09"}}, "notes": ["SiCl2* has no energy, as it relaxed to 2 Cl* + Si*.", "Past the top further bonds part, to give 2 Cl* + H* + Si*, so the path doesn't end at the equation's products, and any backward rate follows only from detailed balance."], "run_times": ["a search for a fragment's poses with the learned potential PET-MAD (70 atoms): 634 s on 16 vCPUs (Intel Xeon).", "a search for a step's saddles with the learned potential PET-MAD (70 atoms): 967 s on 16 vCPUs (Intel Xeon).", "rev-vdW-DF2 search for a saddle and its ends in our DFT code, with the learned potential PET-MAD choosing the steps (70 atoms): 566 s on 16 vCPUs (AMD EPYC).", "rev-vdW-DF2 relaxation of a slab in our DFT code (66 atoms): 29 s on 16 vCPUs (AMD EPYC).", "rev-vdW-DF2 single point on a slab in our DFT code, with a search for lower electronic states, 3 runs (66 to 70 atoms): 16 to 568 s each on 16 vCPUs (AMD EPYC).", "r²SCAN+rVV10 single point on a slab in our DFT code, with a search for lower electronic states, 2 runs (66 to 70 atoms): 117 to 225 s each on 16 vCPUs (AMD EPYC).", "optB88-vdW single point on a slab in our DFT code, with a search for lower electronic states, 2 runs (66 to 70 atoms): 36 to 64 s each on 16 vCPUs (AMD EPYC).", "RPBE single point on a slab in our DFT code, with a search for lower electronic states, 2 runs (66 to 70 atoms): 34 to 39 s each on 16 vCPUs (AMD EPYC).", "searches for saddles and their ends with a learned potential, and not DFT (70 atoms): 14 s on one shared H100.", "rev-vdW-DF2 force constants of an adsorbate by finite differences in our DFT code (70 atoms): 878 s on 16 vCPUs (Intel Xeon)."]}